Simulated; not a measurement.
{"formula": "CuInSeS", "space_group": "Cc", "property": "point defect", "of": {"defect": "Mg on Cu's site"}, "method": {"name": "r²SCAN supercell at one k-point, searched from several starting structures in PBEsol, corrected for its size, and set against HSE06's band edges", "program": "VASP 6.6.1, with our DFT code for the band edges and the permittivity, and pydefect 0.10.1 for the correction"}, "notes": ["The remaining notes are on the crystal's structure and ground state.", "r²SCAN puts Cu's and Ag's filled d levels too high, so such a compound's gap is typically 0.6 to 1.1 eV too narrow, and can close."], "caution": "Some of these results are doubtful; see the notes after them.", "values": {"host_band_gap_eV": 1.0, "stable_charges": [1, 0], "transition_levels": [{"charges": "+1/0", "above_valence_band_eV": 0.99, "below_conduction_band_eV": 0.01, "kind": "shallow donor"}], "formation_energy_with_fermi_level_at_valence_band_top_eV": {"+1": -0.28, "0": 0.71}, "formation_energy_with_fermi_level_in_mid_gap_eV": 0.22, "growth_for_these_energies": {"favours_the_defect": "most", "chemical_potentials_from_elements_at_0_K_eV": {"Mg": -2.32, "Cu": 0.0}, "in_equilibrium_with": ["solid CuInS₂ from the Materials Project", "solid CuInSe₂ from the Materials Project", "solid InSe from the Materials Project", "solid MgS from the Materials Project"]}}, "structure": {"cell": {"a": 8.006, "b": 8.007, "c": 6.958, "beta": 125.06}, "sites": [["Cu", "4a", 0, 0.1088, 0], ["In", "4a", 0.0193, 0.3709, 0.4992], ["Se", "4a", 0.3713, 0.1419, 0.2489], ["S", "4a", 0.401, 0.3873, 0.7497]], "relaxed_in": "r²SCAN", "starting_structure": "a calculated one from the Open Quantum Materials Database"}, "ground_state": {"method": "r²SCAN", "program": "our DFT code", "energy_above_hull_meV_per_atom": 2, "magnetic_order": "none"}, "notes_on_the_results": {"notes": ["Charges from +1 to −1 were calculated, in a supercell of 48 atoms whose images lie 10.6 Å apart. There, at one mean-value k-point, away from Γ, VASP relaxed eleven defect structures with PBEsol, and then, with r²SCAN, the best at each charge that the defect held. A relaxation stops, often at its first step in the second functional, once it is predicted to gain under 4 meV more in the first or 8 meV in the second, and that gain is counted. One that runs out of steps may have up to 50 meV left. The size correction (after Kumagai and Oba) uses a static permittivity of 11.5 to 12.0 by axis, from our DFT code's perturbation theory with r²SCAN. That functional gives this crystal a direct gap of only 0.25 eV, so the permittivity is a rough one, from a coarse k-mesh that avoids the points of high symmetry.", "Aligned by the mean electrostatic potential, HSE06's valence-band top lies 0.63 eV below r²SCAN's, and its conduction-band bottom 0.11 eV above r²SCAN's, whose gap is 0.26 eV with the supercell's settings. Unless it is said below, a deep level stays put while those edges move, so its depth changes by that edge's shift.", "The level (+1/0) is shallow: no deeper state of its electron was found by a search that began in PBEsol, and a hydrogen-like model with a calculated band mass of 0.1 free-electron masses binds it by under 0.01 eV.", "At a charge of +1, it has 2 S at 2.44 Å and 2 Se at 2.54 Å, where Cu had 2 S at 2.29 Å and 2 Se at 2.45 Å.", "These energies put the crystal 2 meV per atom above its competing phases of other formulas, which is within the functional's error, so it is taken as level with them, which narrows the chemical potentials' range or fixes them.", "At a charge of −1 the extra electrons spread widely from each of the search's usual starting structures that settled in PBEsol, whose conduction band lies too low. So four distorted starting structures were relaxed again at a k-point where that band lies 0.24 eV higher. The lowest structure that kept those electrons localised was relaxed in r²SCAN at the usual k-point, and kept them there too.", "With the Fermi level at the valence-band top, the formation energy is 3.38 eV at a charge of −1. By these runs that charge is never stable, and in a larger cell the defect may not keep it.", "With the Fermi level less than 0.28 eV above the valence-band top its energy is below zero, so it would form until it had pushed the Fermi level back.", "With so narrow a gap in r²SCAN the bands are far from parabolic, so the band mass is rough, and so is a shallow level's depth. Only the nearest neighbours are listed, so longer bonds may be left out."], "on_the_method": {"known_error": "Twenty donors' levels were 0.15 eV from measured ones on average, but the seven deeper than 0.1 eV were 0.4 off and the worst 1.4; formation energies were 0.5 eV off for Schottky and Frenkel pairs, nearly all in halides, and a like calculation of neutral oxygen vacancies was 0.8 eV off."}}, "run_times": {"this_property": ["Our DFT code, r²SCAN single point (8 atoms, 60 k-points): 11 s on 4 vCPUs (AMD EPYC).", "Our DFT code, HSE06 single point with band energies (8 atoms, 75 k-points, bands at 1 k-point): 77 s on 16 vCPUs (AMD EPYC).", "Our DFT code, r²SCAN single point with band energies (8 atoms, 5×5×5 k-mesh, bands at 4 k-points): 16 s on 4 vCPUs (AMD EPYC).", "Our DFT code, r²SCAN DFPT permittivity and Born charges with their ground state (8 atoms, 48 k-points): 2.9 min on 16 vCPUs (AMD EPYC).", "Our DFT code, r²SCAN DFPT Γ-point phonons with their ground state (8 atoms, 48 k-points): 13 min on 16 vCPUs (AMD EPYC).", "pydefect, finite-size charge corrections, 13 runs: 2 s each on 4 vCPUs, summing to 26 s.", "Its runs, timed or not, include those on the perfect crystal, and any on an element, but not those behind its hull of competing phases."]}}